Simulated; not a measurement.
{"formula": "NaMnBi", "space_group": "P4/nmm", "property": "electronic permittivity and Born charges", "method": {"name": "HSE06 perturbation theory, with the ions held, on the structure from r²SCAN+rVV10, in its magnetic order", "program": "dft", "known_error": "In our tests of HSE06 on 15 magnetic insulators, beside four in which it gave no value or didn't finish, the electronic permittivity was typically 6% from the measured one, and no crystal's mean error was much over 10%, except in two compounds of Eu, whose values were 20 and 51% too high."}, "notes": ["The indices and the reflectance, at normal incidence, hold well below the gap and above the vibrations, and the polarisability is by Clausius and Mossotti's relation. A single permittivity is a mean over directions, and the single index and the reflectance follow from the mean electronic permittivity. The principal indices are listed lowest first, and the birefringence is their spread.", "Tensors have x along a and y in the plane of a and b, and a Born tensor is that of the atom at its site's listed position, with a row for each direction of the field.", "The structure's stability wasn't tested in HSE06.", "The remaining notes are on the crystal's structure and ground state.", "The ground state's two gaps alone don't show whether spin–orbit coupling has inverted the bands.", "Without spin–orbit coupling, the gap in r²SCAN+rVV10 of a compound of Pb, Bi or Po can be far wider than the real one, as it is in PbTe and Bi₂Te₃.", "With spin–orbit coupling a gap in r²SCAN+rVV10 is usually too narrow, unless the bands are inverted, so it needn't be nearer the real one than the gap without.", "r²SCAN+rVV10 can choose the wrong magnetic order, or give one to a crystal that really has none."], "caution": "Some of these results are doubtful; see the notes after them.", "values": {"electronic_permittivity": 10.1, "refractive_index": 3.19, "principal_refractive_indices": [2.906, 3.317, 3.317], "birefringence": 0.411, "reflectance_below_the_gap": 0.273, "electronic_polarisability_Å3_per_formula_unit": 13.9, "electronic_permittivity_tensor": [[11.0, 0, 0], [0, 11.0, 0], [0, 0, 8.44]], "born_charges_e": [{"site": "Na", "mean": 1.32, "tensor": [[1.22, 0, 0], [0, 1.22, 0], [0, 0, 1.51]]}, {"site": "Mn", "mean": 0.93, "tensor": [[1.26, 0, 0], [0, 1.26, 0], [0, 0, 0.26]]}, {"site": "Bi", "mean": -2.25, "tensor": [[-2.48, 0, 0], [0, -2.48, 0], [0, 0, -1.77]]}]}, "structure": {"origin_choice": 2, "cell": {"a": 4.504, "c": 7.603}, "sites": [["Na", "2c", 0.25, 0.25, 0.3432], ["Mn", "2a", 0.75, 0.25, 0], ["Bi", "2c", 0.25, 0.25, 0.7712]], "relaxed_in": "r²SCAN+rVV10", "starting_structure": "a calculated one from the Materials Project"}, "ground_state": {"method": "r²SCAN+rVV10", "program": "dft", "energy_above_hull_meV_per_atom": 0, "magnetic_order": "antiferromagnetic"}, "notes_on_the_results": {"notes": ["Where the gap without exact exchange is narrow or closed, as it is here, HSE06's electronic permittivity can be far off.", "Spin–orbit coupling may invert the bands, and these values, which leave it out, could then be far off."]}, "run_times": {"this_property": ["HSE06 single point (6 atoms, 75 k-points, spin-polarised): 29 s on 16 vCPUs (Intel Xeon).", "HSE06 DFPT permittivity and Born charges with their ground state (6 atoms, 75 k-points, 1,152-point non-uniform k-mesh for the field's response in a reduced basis, 18-point k-mesh for the exact exchange in that response, spin-polarised): 15 min on 32 vCPUs (Intel Xeon).", "Together these used 8.1 vCPU-hours."]}}